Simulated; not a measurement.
{"film": "amorphous In–Ga oxide (In:Ga = 1:5)", "defect": "an oxygen vacancy", "method": "Plane-wave PAW DFT in VASP 6.6.1, with the potentials In_d, Ga_d_GW, Zn, O and H, at 450 eV, in a periodic amorphous cell of about 72 metal atoms, made self-consistent at the one k-point (¼, ¼, ¼). Each run begins with a rough one in PBEsol, which in a charged cell gives a BRMIX warning, as it starts from neutral atoms. Every run is a single point at a structure that r²SCAN relaxed in our DFT code, in a cell that a learned potential had quenched. A defect's structure is a minimum from a search about one site. It needn't be the lowest there, nor its charge the stable one. The cell has one defect for about 100 O, and a uniform background cancels any charge. Its O are matched to the perfect film's by the least movement, which also names any vacant site, and a distance from the defect is from the nearest of that site and its H. r²SCAN and LAK are meta-GGAs, and HSE06 is a screened hybrid. A quadrupole coupling, as NMR sees it, is C_Q = eQV_zz/h, where V_zz is the largest principal value in size of the electric field gradient at the nucleus, with the atoms at rest and no spin. η is that tensor's asymmetry, from 0 to 1, and near 1 the sign of C_Q means little. Q is 2.85783 for ²H, −25.58 for ¹⁷O, 772 for ¹¹⁵In, 107 for ⁷¹Ga and 122 for ⁶⁷Zn, in mb (Pyykkö, Mol. Phys. 116, 1328, 2018), the last good to 8%. The cores are frozen, so their polarisation is left out. The atoms described are any H, any hydroxyl's O, the nearest metal to any H on metal and, where electrons are trapped, the nearby metal or pair of metals whose spheres gain most s electrons in r²SCAN. Beside an H, those must also match the metals that hold the electrons in our DFT code. If that leaves no O or no metal, the most changed one is added, which is that within 4 Å whose 1s level the defect moves most, up or down. In, Ga and Zn count as bonded to O within 2.65, 2.35 and 2.5 Å, and to H within 2.45, 2.2 and 2.25, and H to O within 1.3.", "film's_making": "The film is modelled by 8 cubic, periodic and stoichiometric cells of 180 atoms, with no surface and no hydrogen of their own. A learned potential cooled each from a melt, at 10 K/ps from 1,900 to 700 K, at no pressure. r²SCAN relaxed the cells to zero pressure, though a cube keeps a shear stress of about 1 GPa, and aged them: it put a vacancy (neutral, and +2) or a proton at each O, or a hydride beside each metal atom, relaxed, undid that and relaxed again, and kept any form that was over 0.04 eV lower with no O–O or metal–metal bond. A wider search can still find lower ones. A sputtered or ALD film isn't made so, and its structure may differ.", "known_errors": "Against PySCF's r²SCAN with all electrons in 11 small molecules, the gradients at In, Ga and Zn were on average 10 to 12% too small with the usual potentials, and 2 to 4% with semicore ones, which free the next s and p shells. With either they were about 4% too small at O, and 3% too large at H. In four cells of amorphous InGaZnO₄, semicore potentials raised In's by 10%, Ga's by 9% and Zn's by 4%. No value here is corrected for that. In five defects' cells with the usual potentials, a cutoff of 600 eV or four k-points moved an element's in r²SCAN by under 1% on average. No larger cell was tried, and no second code has repeated a film.", "lab_check": "Against seven measured couplings of Zn, Ga and O in crystalline oxides and hydroxides, r²SCAN's median miss was 20%, which misses our bar of 15%, LAK's 20% and HSE06's 18%. r²SCAN's were 20 to 26% too small at three Ga, 43% at the one Zn, and up to 17% too large at three O. With semicore potentials, which we tried afterwards, its median miss was 18%. We found none at In or H, or in a film.", "series": "Quadrupole couplings: oxygen vacancies in amorphous In–Ga oxide (In:Ga = 1:5)", "cell": {"name": "cell 3, site 167", "atoms_with_no_defect": "In12 Ga60 O108", "side_Å": 13.06, "film's_density_g/cm³": 5.5}, "charge": "0", "metals_about_the_vacant_site_in_the_perfect_film": "Ga3", "atoms_within_4_Å_of_the_defect_or_described_below,_by_their_numbers_in_this_cell,_xyz_in_Å": "the vacant site: 0.00 0.00 0.00; Ga 42: -0.07 -0.90 1.02; Ga 52: -1.66 0.04 -0.67; Ga 35: 1.99 0.84 -0.49; O 158: 0.57 2.03 -0.82; O 89: 1.80 -0.61 1.27; O 98: -0.20 -2.80 0.60; O 141: 2.57 -0.80 -1.16; O 149: -1.68 -1.50 -1.90; O 72: -0.80 2.17 1.98; O 93: -1.51 1.02 -2.46; O 124: -0.84 -1.15 2.74; O 169: -2.92 -1.00 0.49; O 135: 0.72 -0.37 -3.06; O 175: -2.80 1.54 -0.16; O 166: 2.46 1.95 0.97; Ga 65: -0.90 -3.03 -1.13; Ga 17: -0.30 2.42 -2.35; Ga 64: 2.98 -1.78 0.36; In 2: 0.61 3.35 0.96; O 96: 0.77 -2.90 -2.05; Ga 25: -2.58 2.09 1.59; Ga 28: -0.93 -1.05 -3.53; Ga 32: -2.76 -1.25 2.39; Ga 69: 2.15 -1.67 -2.82", "about_this_form": ["The perfect film here is a lower form of the cell, to which the search for this defect led."], "nuclei": [{"nucleus": "¹⁷O of atom 96", "is": "the most changed O within 4 Å", "neighbours_(and_how_many_O_each_metal_has)": "Ga at 1.81 Å (4 O), Ga at 1.91 Å (4 O), Ga at 2.01 Å (6 O)", "from_the_defect_Å": 3.63, "in_the_perfect_film": "Ga at 1.84 Å (4 O), Ga at 1.88 Å (6 O), Ga at 1.98 Å (6 O)", "moved_from_there_Å": 0.08, "in_the_perfect_film_in_r²SCAN": {"C_Q_MHz": 4.44, "η": 0.99}, "C_Q_MHz": {"r²SCAN": 5.48, "LAK": 5.22, "HSE06": 5.62}, "η": {"r²SCAN": 0.53, "LAK": 0.55, "HSE06": 0.53}}, {"nucleus": "⁷¹Ga of atom 42", "is": "a metal with a share of the trapped electrons", "neighbours": "O at 1.90, 1.91 and 1.95 Å; nearest metal Ga at 2.50 Å", "from_the_defect_Å": 1.36, "in_the_perfect_film": "O at 1.85, 1.85, 1.86 and 1.86 Å; nearest metal Ga at 3.06 Å", "moved_from_there_Å": 0.6, "s_electrons_gained_in_r²SCAN": 0.12, "in_the_perfect_film_in_r²SCAN": {"C_Q_MHz": -10.3, "η": 0.67}, "C_Q_MHz": {"r²SCAN": -22.8, "LAK": -24.5, "HSE06": -23.8}, "η": {"r²SCAN": 0.7, "LAK": 0.66, "HSE06": 0.69}}, {"nucleus": "⁷¹Ga of atom 52", "is": "a metal with a share of the trapped electrons", "neighbours": "O at 1.96, 1.97, 2.00 and 2.05 Å; nearest metal Ga at 2.50 Å", "from_the_defect_Å": 1.79, "in_the_perfect_film": "O at 1.87, 1.90, 1.91, 1.98 and 2.05 Å; nearest metal Ga at 3.09 Å", "moved_from_there_Å": 0.12, "s_electrons_gained_in_r²SCAN": 0.09, "in_the_perfect_film_in_r²SCAN": {"C_Q_MHz": -13.4, "η": 0.71}, "C_Q_MHz": {"r²SCAN": 11.4, "LAK": 12.0, "HSE06": 11.7}, "η": {"r²SCAN": 0.81, "LAK": 0.9, "HSE06": 0.83}}], "other_atoms_within_4_Å": {"columns": "the atom (and its neighbours), its distance from the defect in Å, C_Q in MHz in the perfect film in r²SCAN, the same here in r²SCAN, LAK and HSE06, and η here in r²SCAN", "rows": ["Ga 35 (5 O) 2.21 20.7 -25.3 -25.6 -26.3 0.45", "O 158 (InGa2) 2.26 5.78 5.83 5.56 6.01 0.68", "O 89 (InGa3, was InGa2) 2.28 5.51 -3.49 -3.34 -3.56 0.83", "O 98 (Ga3) 2.87 6.62 5.97 5.63 6.13 0.39", "O 141 (Ga3) 2.93 5.57 5.38 5.10 5.55 0.51", "O 149 (Ga3) 2.95 4.97 4.61 4.35 4.81 0.40", "O 72 (In2Ga) 3.04 4.69 4.40 4.15 4.61 0.76", "O 93 (InGa2) 3.06 5.97 5.09 4.86 5.23 0.18", "O 124 (Ga3) 3.08 6.25 6.36 6.00 6.52 0.52", "O 169 (Ga3) 3.12 5.60 4.86 4.59 5.02 0.35", "O 135 (Ga3) 3.16 -3.84 4.03 3.82 4.14 0.77", "O 175 (Ga3) 3.21 5.95 5.28 4.95 5.45 0.27", "O 166 (In2Ga2) 3.28 2.27 -2.12 -2.07 -2.19 0.67", "Ga 65 (4 O) 3.36 25.4 24.7 24.8 25.3 0.36", "Ga 17 (4 O) 3.39 -18.2 17.4 17.4 17.9 0.88", "Ga 64 (4 O) 3.49 12.5 19.7 19.8 20.2 0.53", "In 2 (6 O) 3.53 151 238 236 250 0.84", "Ga 25 (4 O) 3.68 15.6 11.2 11.1 11.4 0.78", "Ga 28 (4 O) 3.80 25.3 28.7 28.8 29.4 0.69", "Ga 32 (5 O, was 4 O) 3.85 -23.0 -22.3 -22.5 -23.2 0.17", "Ga 69 (6 O) 3.92 -19.0 19.2 19.4 19.6 0.08"]}, "run_times": ["r²SCAN ground state, with core levels and field gradients, in VASP, 2 runs (179 to 180 atoms): 641 to 928 s each on 16 vCPUs (AMD EPYC).", "LAK ground state, with core levels and field gradients, in VASP (179 atoms): 791 s on 16 vCPUs (AMD EPYC).", "HSE06 ground state, with core levels and field gradients, in VASP (179 atoms): 3,055 s on 16 vCPUs (AMD EPYC)."]}